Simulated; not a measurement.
{"material": "amorphous Ga₀.₆Ti₀.₄O₁.₇ on monolayer WSe₂", "family": "amorphous insulators on monolayer channels", "design": {"channel": "WSe2", "host": "Ga", "guest": "Ti", "share": 0.4, "nitrogen": 0}, "what": "one periodic stack of amorphous Ga₀.₆Ti₀.₄O₁.₇ and monolayer WSe₂, with two interfaces", "formula": "Ga30Ti20W12H8O89Se24", "method": "A stack is periodic, with one perfect trigonal prismatic sheet of 12 formula units between the two faces of a film of the insulator. The film was melted and quenched alone by the learned potential PET-MAD, with every mass set to 25 u, and four hydrogens on each face, which extra anions balance (two H₂O in an oxide). Restraints kept it within 21 Å, the anions apart, and each hydrogen on an anion near its face. That potential, with D3's dispersion, laid the sheet on the film and set the stack's height. Then r²SCAN+rVV10 relaxed its atoms for up to about eight steps at Γ, and r²SCAN at one other k-point lined up the sheet and the film's middle by the potentials at their atoms. The insulator's edges are medians over 6 cells of the glass alone, which PET-MAD quenched and r²SCAN relaxed. They are from PBE0 with 1/ε∞ of exact exchange, in one snapshot of PET-MAD's zero-point and 300 K vibrations. The sheet is cut from the 2H crystal, as r²SCAN+rVV10 relaxes that. Its edges are the free sheet's in HSE06, each moved as spin–orbit coupling moves r²SCAN's. The code is our DFT code, but for the crystal, the spin–orbit shifts and the glass's ε∞, which are VASP's.", "check_against_measurements": {"summary": "This method failed its check, against 20 barriers for holes by photoemission on MoS₂ and WS₂ of one or more layers. A change of insulator was 1.31 eV off (root mean square), where 0.5 was allowed and predicting no change gives 1.28. The values were 1.0 eV off, and the worst, one each of TiO₂ and ZnO, 2.5 eV. Three changes of channel on silica were 0.95 eV off, against 0.57. Six conduction edges by internal photoemission were from 0.4 eV too low to 1.4 eV too high. These figures are from before hydrogen was tethered to the anions in the melt. The channel's gap, which the barrier for electrons subtracts, is unchecked, as are the density, the permittivity and the bonds.", "properties": {}}, "caveats": ["The barriers rest on the dipoles of the film's faces, which the potential and the assumed amount of hydrogen set, and the standard errors leave that out. The potential feels no long-range field, and nothing keeps a film unpolarised. So a stack's barriers are for the film's middle, between faces whose own can differ by 2 eV. An insulator that is grown on a sheet may meet it quite differently, and its screening of the sheet's gap isn't included.", "A stack has a gap if r²SCAN gives it over 0.3 eV at its one k-point. The others are averaged in, and the mean is unsound if they are the majority.", "By our own rule, a cell is partly crystallised if its cations' strongest Bragg peak is over half a perfect crystal's. Glassy ones have 0.15 to 0.4 of it, and some lie between.", "The hybrid's gaps of these glasses can miss those of real films by about 2 eV either way. Silica's is 9.9 eV against a measured 8.9 (Afanas'ev and Stesmans, 2000).", "The quick quench leaves defects in some films, such as molecules of water, or silicon with under four anions."], "this_stack": {"electron_barrier_ev": 0.17, "hole_barrier_ev": 3.633, "r2scan_gap_at_one_k_point_ev": 1.217}, "mean_of_all_stacks": {"electron_barrier_ev": 0.249, "hole_barrier_ev": 3.554, "percent_with_a_gap": 100.0}, "partly_crystallised": false, "strongest_bragg_peak_of_the_cations": 0.205, "closest_pair_across_without_hydrogen": {"atoms": "Se–O", "angstrom": 3.04}, "hydrogens_on_no_anion": 0, "oxygens_with_two_or_more_hydrogens": 1, "quench_ps": 15.3, "structure_from_learned_potential": {"lattice_angstrom": [[11.424, 0.0, 0.0], [-5.712, 9.894, 0.0], [0.0, 0.0, 25.604]], "sites_fractional": [["W", 0.1605, 0.6612, 0.0677], ["Se", 0.8288, 0.3294, 0.0025], ["Se", 0.8268, 0.3279, 0.1324], ["W", 0.3285, 0.9952, 0.0675], ["Se", 0.9939, 0.662, 0.0029], ["Se", 0.9941, 0.6614, 0.1329], ["W", 0.1618, 0.1629, 0.0683], ["Se", 0.8263, 0.8271, 0.0038], ["Se", 0.8275, 0.8288, 0.1331], ["W", 0.3277, 0.4946, 0.0684], ["Se", 0.9955, 0.1621, 0.0029], ["Se", 0.9942, 0.1618, 0.1331], ["W", 0.4943, 0.8285, 0.0675], ["Se", 0.1611, 0.4941, 0.0036], ["Se", 0.1606, 0.4952, 0.1331], ["W", 0.4946, 0.3284, 0.0681], ["Se", 0.1613, 0.9958, 0.0038], ["Se", 0.1616, 0.9949, 0.1328], ["W", 0.66, 0.6609, 0.0685], ["Se", 0.328, 0.3288, 0.0032], ["Se", 0.3286, 0.3287, 0.1334], ["W", 0.8286, 0.9957, 0.0676], ["Se", 0.4939, 0.6608, 0.0031], ["Se", 0.4938, 0.6627, 0.1331], ["W", 0.6613, 0.1625, 0.0669], ["Se", 0.3272, 0.8276, 0.0025], ["Se", 0.3273, 0.8282, 0.132], ["W", 0.8273, 0.4948, 0.0679], ["Se", 0.4943, 0.1623, 0.0023], ["Se", 0.4948, 0.161, 0.1325], ["W", 0.9937, 0.8279, 0.0681], ["Se", 0.6609, 0.4954, 0.003], ["Se", 0.6611, 0.4946, 0.1333], ["W", 0.9942, 0.3282, 0.068], ["Se", 0.6616, 0.9948, 0.0023], ["Se", 0.6622, 0.9966, 0.1314], ["Ga", 0.8959, 0.6678, 0.4559], ["Ga", 0.0515, 0.1687, 0.8005], ["Ti", 0.2456, 0.1137, 0.7496], ["O", 0.0077, 0.0798, 0.4843], ["O", 0.2986, 0.8429, 0.2735], ["Ti", 0.5045, 0.9605, 0.6521], ["O", 0.403, 0.1815, 0.54], ["O", 0.1431, 0.6482, 0.6876], ["O", 0.8479, 0.6268, 0.5258], ["Ga", 0.4917, 0.9132, 0.442], ["Ga", 0.156, 0.69, 0.3066], ["O", 0.069, 0.5075, 0.6097], ["O", 0.5523, 0.2651, 0.2584], ["O", 0.5088, 0.8747, 0.2283], ["Ti", 0.816, 0.6376, 0.7688], ["Ti", 0.6035, 0.4544, 0.3921], ["O", 0.4161, 0.1884, 0.7613], ["O", 0.5764, 0.4002, 0.6142], ["O", 0.8025, 0.7944, 0.4667], ["O", 0.1547, 0.1179, 0.5773], ["O", 0.0444, 0.8419, 0.4513], ["O", 0.3167, 0.8165, 0.4685], ["O", 0.0789, 0.2773, 0.5715], ["O", 0.1876, 0.9138, 0.7317], ["Ti", 0.9697, 0.4765, 0.6733], ["Ga", 0.6525, 0.044, 0.5313], ["O", 0.6662, 0.2265, 0.5554], ["O", 0.7917, 0.5909, 0.3988], ["Ti", 0.4451, 0.8293, 0.7551], ["O", 0.1637, 0.4702, 0.7777], ["Ga", 0.2, 0.9517, 0.6575], ["O", 0.2303, 0.1242, 0.6761], ["O", 0.5943, 0.6676, 0.5344], ["O", 0.8353, 0.1383, 0.5441], ["Ga", 0.2768, 0.4615, 0.3119], ["O", 0.6904, 0.0689, 0.6864], ["Ti", 0.6756, 0.9694, 0.3417], ["O", 0.9236, 0.4372, 0.8327], ["Ti", 0.9918, 0.4108, 0.4389], ["Ga", 0.2786, 0.2402, 0.5296], ["O", 0.3184, 0.3331, 0.2744], ["O", 0.4966, 0.1283, 0.6523], ["O", 0.9722, 0.4164, 0.3649], ["Ga", 0.5338, 0.2312, 0.5926], ["O", 0.9711, 0.8695, 0.9021], ["O", 0.835, 0.0657, 0.372], ["O", 0.825, 0.8043, 0.7964], ["Ga", 0.763, 0.9101, 0.7647], ["Ti", 0.9736, 0.0961, 0.5487], ["O", 0.2705, 0.7511, 0.7851], ["O", 0.1388, 0.7135, 0.5514], ["O", 0.667, 0.211, 0.7853], ["O", 0.015, 0.8638, 0.6508], ["O", 0.6142, 0.893, 0.4833], ["Ti", 0.6954, 0.2669, 0.2904], ["O", 0.5537, 0.0741, 0.4781], ["O", 0.8696, 0.5334, 0.6286], ["O", 0.8257, 0.2716, 0.447], ["Ga", 0.3612, 0.9556, 0.3336], ["Ga", 0.258, 0.6643, 0.5096], ["Ga", 0.9496, 0.3255, 0.5725], ["O", 0.9785, 0.6249, 0.3047], ["O", 0.0071, 0.7344, 0.8033], ["O", 0.4302, 0.6215, 0.2917], ["Ga", 0.9899, 0.8718, 0.8332], ["O", 0.6557, 0.0887, 0.2982], ["O", 0.4751, 0.7923, 0.686], ["Ti", 0.0926, 0.4372, 0.8391], ["O", 0.0765, 0.0618, 0.3838], ["O", 0.9098, 0.4259, 0.5251], ["O", 0.0863, 0.2851, 0.3104], ["O", 0.3394, 0.4214, 0.53], ["O", 0.2804, 0.2598, 0.456], ["Ti", 0.1271, 0.7369, 0.7503], ["O", 0.309, 0.0817, 0.3241], ["O", 0.7623, 0.6932, 0.6171], ["Ga", 0.4235, 0.2601, 0.3], ["O", 0.3405, 0.67, 0.5739], ["O", 0.6829, 0.5993, 0.7146], ["O", 0.433, 0.3015, 0.371], ["Ti", 0.8718, 0.8816, 0.6436], ["O", 0.2165, 0.8067, 0.3661], ["Ga", 0.9638, 0.5826, 0.5636], ["Ga", 0.8058, 0.3895, 0.7707], ["O", 0.916, 0.3412, 0.7303], ["O", 0.4006, 0.6358, 0.4695], ["Ti", 0.5543, 0.6671, 0.6931], ["O", 0.4843, 0.5754, 0.6371], ["O", 0.8802, 0.2945, 0.6392], ["O", 0.2131, 0.2595, 0.7622], ["O", 0.5621, 0.9542, 0.5905], ["Ga", 0.2616, 0.4283, 0.732], ["O", 0.6846, 0.8507, 0.2959], ["Ti", 0.2725, 0.4318, 0.4495], ["O", 0.9503, 0.0841, 0.6524], ["Ga", 0.4272, 0.5703, 0.5702], ["O", 0.7377, 0.4958, 0.8068], ["O", 0.6046, 0.5385, 0.3292], ["O", 0.7127, 0.3675, 0.348], ["O", 0.8948, 0.0908, 0.7607], ["O", 0.0824, 0.309, 0.4257], ["O", 0.3121, 0.4705, 0.3825], ["O", 0.1061, 0.0389, 0.807], ["O", 0.8607, 0.9112, 0.5707], ["O", 0.4661, 0.9855, 0.7336], ["O", 0.3037, 0.8807, 0.6341], ["O", 0.4293, 0.5763, 0.742], ["Ga", 0.2674, 0.1517, 0.3944], ["O", 0.2044, 0.5727, 0.8831], ["Ga", 0.7352, 0.3169, 0.4931], ["Ga", 0.461, 0.166, 0.474], ["O", 0.1718, 0.5402, 0.2867], ["O", 0.5948, 0.8593, 0.7888], ["Ti", 0.8622, 0.1725, 0.6916], ["O", 0.5009, 0.9543, 0.3721], ["O", 0.3181, 0.0452, 0.4323], ["O", 0.6897, 0.362, 0.7045], ["O", 0.155, 0.494, 0.4824], ["O", 0.6048, 0.3368, 0.4574], ["Ti", 0.7689, 0.7311, 0.5471], ["O", 0.8565, 0.3382, 0.2573], ["Ga", 0.8891, 0.526, 0.3613], ["Ti", 0.7046, 0.4988, 0.6587], ["O", 0.5948, 0.788, 0.3882], ["O", 0.7402, 0.8442, 0.6959], ["Ga", 0.5526, 0.181, 0.7237], ["Ga", 0.141, 0.2113, 0.637], ["Ga", 0.9625, 0.9448, 0.439], ["O", 0.5584, 0.5497, 0.4347], ["O", 0.0533, 0.2671, 0.8555], ["Ti", 0.5788, 0.6821, 0.3274], ["Ga", 0.201, 0.8524, 0.4327], ["O", 0.9933, 0.5824, 0.4344], ["Ga", 0.2184, 0.6927, 0.6165], ["Ga", 0.017, 0.187, 0.3717], ["O", 0.9246, 0.5786, 0.7303], ["Ti", 0.5819, 0.7157, 0.4577], ["O", 0.1872, 0.3687, 0.669], ["Ga", 0.0037, 0.3884, 0.2966], ["H", 0.2262, 0.2606, 0.2691], ["H", 0.5686, 0.9637, 0.2434], ["H", 0.3703, 0.8363, 0.253], ["H", 0.5439, 0.8201, 0.2429], ["H", 0.0504, 0.9409, 0.9187], ["H", 0.2607, 0.6589, 0.8664], ["H", 0.9107, 0.504, 0.8509], ["H", 0.6141, 0.2052, 0.8154]]}, "structure_after_r2scan": {"lattice_angstrom": [[11.424, 0.0, 0.0], [-5.712, 9.894, 0.0], [0.0, 0.0, 25.604]], "sites_fractional": [["W", 0.1618, 0.6371, 0.0732], ["Se", 0.8305, 0.3056, 0.0078], ["Se", 0.8282, 0.3035, 0.1381], ["W", 0.3299, 0.971, 0.073], ["Se", 0.9957, 0.6378, 0.008], ["Se", 0.9961, 0.6375, 0.139], ["W", 0.1627, 0.1384, 0.0737], ["Se", 0.8281, 0.8027, 0.0083], ["Se", 0.8294, 0.8047, 0.1392], ["W", 0.3293, 0.471, 0.074], ["Se", 0.9967, 0.1381, 0.0079], ["Se", 0.996, 0.1377, 0.1389], ["W", 0.4958, 0.8041, 0.0731], ["Se", 0.1627, 0.4701, 0.0086], ["Se", 0.1618, 0.4707, 0.139], ["W", 0.4962, 0.304, 0.0737], ["Se", 0.1623, 0.9712, 0.009], ["Se", 0.1631, 0.9709, 0.1385], ["W", 0.6625, 0.6379, 0.0741], ["Se", 0.3297, 0.3049, 0.0085], ["Se", 0.3298, 0.3041, 0.139], ["W", 0.8307, 0.9709, 0.0731], ["Se", 0.4958, 0.6369, 0.0084], ["Se", 0.4957, 0.6385, 0.139], ["W", 0.6627, 0.1383, 0.0724], ["Se", 0.3289, 0.8036, 0.0078], ["Se", 0.3288, 0.8038, 0.1379], ["W", 0.8297, 0.4714, 0.0735], ["Se", 0.4957, 0.1383, 0.0076], ["Se", 0.4965, 0.1366, 0.1384], ["W", 0.9949, 0.8035, 0.0736], ["Se", 0.6625, 0.4714, 0.0086], ["Se", 0.6629, 0.4708, 0.1391], ["W", 0.9958, 0.3038, 0.0735], ["Se", 0.6635, 0.9706, 0.0077], ["Se", 0.6644, 0.9724, 0.1371], ["Ga", 0.901, 0.6896, 0.4535], ["Ga", 0.0503, 0.1735, 0.7984], ["Ti", 0.2444, 0.1212, 0.7464], ["O", 0.0062, 0.0755, 0.4817], ["O", 0.2956, 0.8543, 0.27], ["Ti", 0.5041, 0.9691, 0.6505], ["O", 0.3995, 0.1779, 0.5381], ["O", 0.1405, 0.6538, 0.6846], ["O", 0.861, 0.65, 0.5245], ["Ga", 0.4939, 0.9179, 0.4353], ["Ga", 0.1542, 0.6988, 0.3033], ["O", 0.068, 0.5134, 0.6058], ["O", 0.5405, 0.2352, 0.2621], ["O", 0.5115, 0.8599, 0.2386], ["Ti", 0.8142, 0.6454, 0.7663], ["Ti", 0.603, 0.4521, 0.3887], ["O", 0.4156, 0.1971, 0.7581], ["O", 0.5775, 0.4072, 0.6108], ["O", 0.7921, 0.7962, 0.4641], ["O", 0.1477, 0.1189, 0.5749], ["O", 0.0325, 0.8581, 0.4319], ["O", 0.3225, 0.8246, 0.465], ["O", 0.0746, 0.2801, 0.5692], ["O", 0.1868, 0.921, 0.7285], ["Ti", 0.969, 0.4826, 0.6691], ["Ga", 0.6504, 0.0523, 0.5286], ["O", 0.6644, 0.233, 0.5511], ["O", 0.7965, 0.5685, 0.4047], ["Ti", 0.4447, 0.8384, 0.753], ["O", 0.1667, 0.4796, 0.7783], ["Ga", 0.1994, 0.9602, 0.6546], ["O", 0.229, 0.1329, 0.6732], ["O", 0.5911, 0.6596, 0.5318], ["O", 0.8355, 0.1476, 0.5371], ["Ga", 0.2713, 0.4629, 0.3141], ["O", 0.6915, 0.0775, 0.684], ["Ti", 0.686, 0.9677, 0.3463], ["O", 0.9257, 0.4467, 0.829], ["Ti", 0.9981, 0.4463, 0.4387], ["Ga", 0.276, 0.2372, 0.5275], ["O", 0.3114, 0.3321, 0.2769], ["O", 0.4981, 0.1376, 0.6502], ["O", 0.9919, 0.4706, 0.3644], ["Ga", 0.5334, 0.2372, 0.5898], ["O", 0.9698, 0.881, 0.9005], ["O", 0.8432, 0.0403, 0.3879], ["O", 0.8241, 0.8111, 0.7945], ["Ga", 0.7627, 0.918, 0.763], ["Ti", 0.9706, 0.0992, 0.5443], ["O", 0.2692, 0.7596, 0.7815], ["O", 0.146, 0.7274, 0.5517], ["O", 0.6701, 0.2215, 0.7818], ["O", 0.014, 0.8724, 0.6482], ["O", 0.6039, 0.8921, 0.4865], ["Ti", 0.697, 0.2582, 0.2903], ["O", 0.5638, 0.0844, 0.4712], ["O", 0.8707, 0.5425, 0.625], ["O", 0.8268, 0.3117, 0.4366], ["Ga", 0.358, 0.9596, 0.3327], ["Ga", 0.2634, 0.6778, 0.5087], ["Ga", 0.9479, 0.3319, 0.5678], ["O", 0.9786, 0.6514, 0.2981], ["O", 0.0059, 0.7409, 0.8007], ["O", 0.438, 0.6155, 0.3017], ["Ga", 0.9892, 0.8773, 0.8319], ["O", 0.7125, 0.1049, 0.3022], ["O", 0.4736, 0.7996, 0.6843], ["Ti", 0.0911, 0.4407, 0.8392], ["O", 0.0851, 0.0866, 0.3793], ["O", 0.9051, 0.4343, 0.5218], ["O", 0.075, 0.2954, 0.3138], ["O", 0.3337, 0.4177, 0.5315], ["O", 0.2741, 0.2635, 0.4551], ["Ti", 0.1249, 0.744, 0.7476], ["O", 0.2986, 0.0798, 0.3247], ["O", 0.7606, 0.701, 0.6157], ["Ga", 0.4148, 0.252, 0.2988], ["O", 0.344, 0.6781, 0.5731], ["O", 0.6821, 0.605, 0.7118], ["O", 0.4321, 0.3063, 0.369], ["Ti", 0.8705, 0.8901, 0.642], ["O", 0.2242, 0.8027, 0.3641], ["Ga", 0.9696, 0.5937, 0.5599], ["Ga", 0.8088, 0.4002, 0.7677], ["O", 0.9183, 0.3512, 0.7267], ["O", 0.3977, 0.6274, 0.4715], ["Ti", 0.5528, 0.6726, 0.6913], ["O", 0.4823, 0.5804, 0.6353], ["O", 0.8798, 0.3009, 0.6354], ["O", 0.2123, 0.2661, 0.7604], ["O", 0.5634, 0.9667, 0.5888], ["Ga", 0.2582, 0.4341, 0.7307], ["O", 0.6956, 0.8396, 0.3091], ["Ti", 0.26, 0.431, 0.4525], ["O", 0.9485, 0.0894, 0.6508], ["Ga", 0.4235, 0.5714, 0.5683], ["O", 0.7362, 0.5031, 0.8038], ["O", 0.6286, 0.5422, 0.3256], ["O", 0.7086, 0.3653, 0.3447], ["O", 0.8938, 0.0983, 0.7581], ["O", 0.0642, 0.3211, 0.4289], ["O", 0.2966, 0.4635, 0.3854], ["O", 0.1029, 0.0424, 0.8028], ["O", 0.853, 0.9181, 0.5692], ["O", 0.4677, 0.9954, 0.7314], ["O", 0.3057, 0.8897, 0.6334], ["O", 0.428, 0.5807, 0.7396], ["Ga", 0.2646, 0.1515, 0.3939], ["O", 0.1947, 0.564, 0.8883], ["Ga", 0.7281, 0.3248, 0.4885], ["Ga", 0.4541, 0.1595, 0.4713], ["O", 0.1764, 0.5505, 0.2851], ["O", 0.594, 0.8661, 0.7865], ["Ti", 0.8635, 0.1813, 0.689], ["O", 0.5119, 0.9803, 0.3663], ["O", 0.3105, 0.0412, 0.4312], ["O", 0.6915, 0.3702, 0.7012], ["O", 0.1532, 0.5033, 0.4862], ["O", 0.5893, 0.3395, 0.4562], ["Ti", 0.7684, 0.7381, 0.5458], ["O", 0.858, 0.3624, 0.2594], ["Ga", 0.872, 0.5344, 0.3468], ["Ti", 0.7058, 0.5069, 0.6554], ["O", 0.5746, 0.8076, 0.3938], ["O", 0.739, 0.8501, 0.6945], ["Ga", 0.553, 0.191, 0.7216], ["Ga", 0.1372, 0.2186, 0.6335], ["Ga", 0.9413, 0.9574, 0.4272], ["O", 0.5686, 0.584, 0.4137], ["O", 0.0488, 0.2695, 0.8533], ["Ti", 0.58, 0.6708, 0.3409], ["Ga", 0.1783, 0.8257, 0.4305], ["O", 0.0399, 0.6391, 0.4476], ["Ga", 0.2213, 0.7008, 0.6153], ["Ga", 0.0148, 0.1995, 0.3753], ["O", 0.922, 0.5858, 0.7271], ["Ti", 0.5803, 0.7265, 0.4598], ["O", 0.1768, 0.3715, 0.6687], ["Ga", 0.0051, 0.4052, 0.2979], ["H", 0.2231, 0.2617, 0.2653], ["H", 0.5975, 0.9424, 0.2421], ["H", 0.3678, 0.8445, 0.2525], ["H", 0.528, 0.7866, 0.247], ["H", 0.0517, 0.9455, 0.9179], ["H", 0.2641, 0.6535, 0.8784], ["H", 0.9112, 0.51, 0.8491], ["H", 0.6213, 0.21, 0.8138]]}, "definitions": "The barrier for holes is the channel's valence edge less the insulator's, and that for electrons is the insulator's conduction edge less the channel's. By our own rule, the glass's valence edge passes over one filled level for every 20 anions, which in oxides usually puts it 0.2 to 0.7 eV under the highest, and with nitrogen can put it further. Its conduction edge passes over up to as many empty levels that are spread over fewer than ten atoms.", "run_times": ["r²SCAN and HSE06 on the channel in our DFT code, 2 runs (3 to 12 atoms): 24 to 45 s each on 16 vCPUs (AMD EPYC, Intel Xeon).", "melt, quench and vibrations of the glass with PET-MAD, 6 runs (116 atoms): 2,229 to 3,043 s each on 4 vCPUs (AMD EPYC).", "r²SCAN relaxation of the glass in our DFT code, 6 runs (116 atoms): 221 to 448 s each on 16 vCPUs (AMD EPYC).", "levels of the glass in our DFT code, once with HSE06 and twice with dielectric-dependent PBE0, 6 runs (116 atoms): 527 to 951 s each on 16 vCPUs (AMD EPYC, Intel Xeon).", "melt and quench of the film with PET-MAD, 16 runs (147 atoms): 1,095 to 5,265 s each on 4 vCPUs (AMD EPYC, Intel Xeon).", "relaxation of the sheet on the film with PET-MAD and D3, 16 runs (183 atoms): 230 to 842 s each on 4 vCPUs (AMD EPYC, Intel Xeon).", "r²SCAN+rVV10 relaxation of the stack in our DFT code, 16 runs (183 atoms): 98 to 645 s each on 16 vCPUs (AMD EPYC, Intel Xeon)."]}